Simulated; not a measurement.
{"formula": "Zn3Al2S6", "space_group": "R3", "property": "effective masses", "method": {"name": "r²SCAN without spin–orbit coupling or phonons, as the bare bands' conductivity masses, averaged over each edge's carriers at 300 K", "program": "The DFT code and BoltzTraP2 26.3.1", "known_error": "In our tests against HSE06 with spin–orbit coupling, r²SCAN's mean masses were 8% off for the electrons of 12 semiconductors and 13% off for the holes of nine, which were mostly too light."}, "notes": ["A carrier's mass is the harmonic mean over directions.", "The distance to the next band is the least at one k-point, among the states within 0.1 eV of the edge.", "The remaining notes are on the crystal's structure and ground state.", "The gap in r²SCAN is typically 20 to 30% too narrow, by our tests."], "values": {"electron_mass_mₑ": 0.25, "electron_masses_by_direction_mₑ": {"in the ab plane": 0.25, "along c": 0.26}, "electron_density_of_states_mass_mₑ": 0.25, "effective_density_of_conduction_states_at_300_K_per_cm3": 3.1e+18, "conduction_bottom_at": "Γ", "distance_to_the_next_conduction_band_eV": 0.83, "hole_mass_mₑ": 1.4, "hole_masses_by_direction_mₑ": {"in the ab plane": 4.7, "along c": 0.58}, "hole_density_of_states_mass_mₑ": 3.7, "effective_density_of_valence_states_at_300_K_per_cm3": 1.8e+20, "valence_top_at": "Γ", "distance_to_the_next_valence_band_eV": 0.16}, "structure": {"cell": {"a": 6.558, "c": 18.353}, "sites": [["Zn", "9b", 0.005, 0.3172, 0], ["Al", "3a", 0, 0, 0.1653], ["Al", "3a", 0, 0, 0.5019], ["S", "3a", 0, 0, 0.2898], ["S", "3a", 0, 0, 0.6268], ["S", "3a", 0, 0, 0.9505], ["S", "9b", 0.0148, 0.3352, 0.1276]], "relaxed_in": "r²SCAN", "starting_structure": "a calculated one from the Materials Project"}, "ground_state": {"method": "r²SCAN", "program": "dft", "energy_above_hull_meV_per_atom": 25, "magnetic_order": "none"}, "run_times": {"this_property": ["r²SCAN single point with band energies, 3 runs (11 atoms, 50 k-points): from 6 s (bands at 1 k-point) to 16 s (bands at 58 k-points) on 4 vCPUs (AMD EPYC), summing to 35 s.", "r²SCAN single point with band energies, 4 runs (11 atoms, 50 k-points): from 12 s (bands at 320 k-points) to 18 s (bands at 257 k-points) on 16 vCPUs (AMD EPYC), summing to 64 s.", "BoltzTraP2, band interpolation and Boltzmann transport (11 atoms, 4 bands, 558 irreducible k-points): 29 s on 4 vCPUs (AMD EPYC).", "Together these used 21 vCPU-minutes."]}}